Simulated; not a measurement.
{"formula": "Ca2MgZnBi4", "space_group": "I-4m2", "property": "pair of antisites", "of": {"defect": "Mg and Zn on each other's sites", "charge": 0}, "method": {"name": "r²SCAN+rVV10 supercell, relaxed in a fixed cell", "program": "dft", "known_error": "It wasn't checked against measurement; in our tests larger cells changed it by up to 0.52 eV, and may change it by more where the two atoms aren't neighbours or leave their sites."}, "notes": ["Two nearby atoms of unlike elements, from among Bi, Ca, Mg and Zn, were exchanged in a supercell of 48 atoms that repeats every 10.0 Å, and all atoms were relaxed in the fixed cell.", "An element's sites are numbered in the order in which the structure lists them.", "The values leave out spin–orbit coupling."], "values": {"energy_to_exchange_two_nearby_atoms_eV": 0.18}, "structure": {"cell": {"a": 4.482, "c": 22.491}, "sites": [["Ca", "4e", 0, 0, 0.1128], ["Mg", "2c", 0, 0.5, 0.25], ["Zn", "2d", 0, 0.5, 0.75], ["Bi", "4e", 0, 0, 0.3329], ["Bi", "4f", 0, 0.5, 0.5011]], "relaxed_in": "r²SCAN+rVV10", "starting_structure": "a calculated one from the Open Quantum Materials Database"}, "ground_state": {"method": "r²SCAN+rVV10", "program": "dft", "energy_above_hull_meV_per_atom": 35, "magnetic_order": "none"}, "notes_on_the_results": {"notes": ["The cheapest pair that stays exchanged is Mg–Zn (3.17 Å), whose exchange takes 0.18 eV.", "The mean distance to the atoms that were nearest to each site goes from 3.04 to 3.02 Å with Zn on Mg's site (3 Zn, 1 Mg and 4 Bi, which end at 2.86 to 3.19 Å) and from 3.04 to 3.08 Å with Mg on Zn's site (1 Zn, 3 Mg and 4 Bi, which end at 2.93 to 3.27 Å).", "A learned potential (PET-OMat) gave DFT its first guesses, and found no other low minimum by pushing the atoms around this pair, leaving aside any in which it goes back. Also relaxed: Bi1–Mg (5.35 Å), 3.60 eV higher. Bi1–Mg (2.92 Å) doesn't count, since on relaxing one of the two atoms goes back to its own site. Further pairs were relaxed only with that potential, which puts Bi2–Zn (5.60 Å), Ca–Mg (3.81 Å), Bi2–Mg (5.65 Å) and 6 more higher, though it can misrank them."]}, "run_times": {"this_property": ["The learned potential PET-OMat, relaxations of a supercell with an antisite pair, 2 runs (48 atoms): 44 s (11 defect positions) and 52 s (1 defect position) on 16 vCPUs (AMD EPYC).", "r²SCAN+rVV10 relaxation in a fixed cell, 5 runs (48 atoms, 12 k-points): from 66 s (6 steps) to 3.2 min (16 steps) on 16 vCPUs (Intel Xeon), summing to 11 min.", "r²SCAN+rVV10 single point, 5 runs: from 45 s (8 atoms, 720 k-points) to 9.7 min (48 atoms, 120 k-points) on 16 vCPUs (Intel Xeon), summing to 26 min.", "r²SCAN+rVV10 single point (8 atoms, 72 k-points): 22 s on 4 vCPUs (Intel Xeon).", "Together these used 10 vCPU-hours.", "Its runs, timed or not, include those on the perfect crystal."]}}